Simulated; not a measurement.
{"formula": "Li2HPO3·H2O", "space_group": "P2_1/c", "property": "point defect", "of": {"defect": "F on O's site", "site": ["O", "4e", 0.2623, 0.1378, 0.2473]}, "method": {"name": "r²SCAN+rVV10 supercell at one k-point, searched from several starting structures in PBEsol, corrected for its size, and set against HSE06's band edges", "program": "VASP 6.6.1, with our DFT code for the band edges and the permittivity, and pydefect 0.10.1 for the correction"}, "notes": ["The remaining notes are on the crystal's structure and ground state.", "The gap in r²SCAN+rVV10 is typically 20 to 30% too narrow, by our tests."], "caution": "Some of these results are doubtful; see the notes after them.", "structure": {"cell": {"a": 4.985, "b": 8.975, "c": 16.646, "beta": 93.41}, "sites": [["Li", "4e", 0.1771, 0.1478, 0.0468], ["Li", "4e", 0.1887, 0.6796, 0.6114], ["Li", "4e", 0.3047, 0.6686, 0.9461], ["Li", "4e", 0.3069, 0.1569, 0.4399], ["H", "4e", 0.0755, 0.7358, 0.2511], ["H", "4e", 0.2271, 0.0111, 0.8078], ["H", "4e", 0.2271, 0.0632, 0.288], ["H", "4e", 0.3062, 0.0225, 0.6818], ["H", "4e", 0.2884, 0.0802, 0.1984], ["H", "4e", 0.3886, 0.7341, 0.2426], ["P", "4e", 0.2002, 0.0113, 0.602], ["P", "4e", 0.3023, 0.0019, 0.8905], ["O", "4e", 0.1054, 0.5066, 0.8952], ["O", "4e", 0.18, 0.6394, 0.4222], ["O", "4e", 0.185, 0.1425, 0.9276], ["O", "4e", 0.2238, 0.7112, 0.7281], ["O", "4e", 0.2623, 0.1378, 0.2473], ["O", "4e", 0.3021, 0.1481, 0.5581], ["O", "4e", 0.3106, 0.6331, 0.0671], ["O", "4e", 0.3907, 0.0002, 0.1028]], "relaxed_in": "r²SCAN+rVV10", "starting_structure": "a calculated one from the Materials Project"}, "values": {"host_band_gap_eV": 7.91, "stable_charges": [1, -1], "transition_levels": [{"charges": "+1/-1", "above_valence_band_eV": 3.81, "below_conduction_band_eV": 4.1}], "formation_energy_with_fermi_level_at_valence_band_top_eV": {"+1": -2.7, "-1": 4.93}, "formation_energy_with_fermi_level_in_mid_gap_eV": 0.97, "growth_for_these_energies": {"chemical_potentials_from_elements_at_0_K_eV": {"F": -3.87, "O": -3.31}, "in_equilibrium_with": ["the phases into which the crystal would decompose, in its place", "solid Li₃PO₄ from the Materials Project", "solid LiH₂PO₄ from the Materials Project", "solid LiF from the Materials Project", "solid PH₃ from our own calculations"]}}, "ground_state": {"method": "r²SCAN+rVV10", "program": "our DFT code", "energy_above_hull_meV_per_atom": 18, "magnetic_order": "none"}, "notes_on_the_results": {"notes": ["Charges from +1 to −1 were calculated, in a supercell of 160 atoms whose images lie 10.0 Å apart. There, at one mean-value k-point, away from Γ, VASP relaxed 13 defect structures with PBEsol, and then, with r²SCAN+rVV10, the best at each charge that the defect held. A relaxation stops, often at its first step in the second functional, once it is predicted to gain under 4 meV more in the first or 8 meV in the second, and that gain is counted. One that runs out of steps may have up to 50 meV left. The size correction (after Kumagai and Oba) uses a static permittivity of 4.0 to 5.9 by axis. Of three sites it is on the one that is lowest at a charge of +1, by 0.49 and 0.54 eV in PBEsol. Its other charges were started only there, and on another site its levels may differ. Of the eight sites that O has, only three were calculated.", "Aligned by the mean electrostatic potential, HSE06's valence-band top lies 0.72 eV below r²SCAN+rVV10's, and its conduction-band bottom 0.39 eV above r²SCAN+rVV10's, whose gap is 6.81 eV with the supercell's settings. Unless it is said below, a deep level stays put while those edges move, so its depth changes by that edge's shift.", "The level (+1/−1) takes more than one electron at once (negative U), and there the charge 0 lies 0.88 eV higher with its hole self-trapped (and its self-interaction taken out).", "At a charge of +1, it has 1 H at 1.06 Å, where O had 2 H at 0.98 Å (of which 1 H is now 1.53 Å away), and lies 0.9 Å off the site, and 2 H atoms have moved 1.9 to 2.2 Å off their sites. At a charge of −1, it has 2 H at 1.55 to 1.63 Å and 1 Li at 1.86 Å, where O had 2 H at 0.98 Å (of which 2 H are now 1.99 to 2.73 Å away), and lies 1.3 Å off the site, and one H atom has moved 1.1 Å off its site.", "By these energies the crystal can't form from H₂ and O₂ at 1000 K and 1 bar (−0.71 eV for H and −1.10 eV for O), so, of the growths that its competing phases allow, the one that needs the least of those gases is taken, whether or not it is the best. These energies put the crystal 17 meV per atom above its competing phases of other formulas, which is within the functional's error, so it is taken as level with them, which narrows the chemical potentials' range or fixes them.", "These further numbers aren't settled. The distortion that traps the hole costs 2.92 eV, so that its light would peak at 2.06 eV.", "With the Fermi level at the valence-band top, the formation energy is 2.00 eV at a charge of 0. By these runs that charge is never stable.", "With the Fermi level less than 2.70 eV above the valence-band top, or less than 2.99 eV below the conduction-band bottom, its energy is below zero, so it would form until it had pushed the Fermi level back.", "Only the nearest neighbours are listed, so longer bonds may be left out. HSE06 often makes so wide a gap too narrow, by a few tenths of an eV or, in the widest, by over 2 eV, so levels may lie further from one edge or both than is given, and one just inside the true gap may be missed. The edges' error also passes into the formation energies of charged states, and of those with a shallow or localised carrier."], "on_the_method": {"known_error": "Twenty donors' levels were 0.15 eV from measured ones on average, but the seven deeper than 0.1 eV were 0.4 off and the worst 1.4; formation energies were 0.5 eV off for Schottky and Frenkel pairs, nearly all in halides, and a like calculation of neutral oxygen vacancies was 0.8 eV off."}}, "run_times": {"this_property": ["Our DFT code, r²SCAN single point, 2 runs (80 atoms): 9 s (16 k-points) and 26 s (60 k-points) on 16 vCPUs (AMD EPYC).", "Our DFT code, r²SCAN single point with band energies, 3 runs (80 atoms): from 11 s (16 k-points, bands at 5 k-points) to 33 s (16 k-points, bands at 44 k-points) on 16 vCPUs (AMD EPYC), summing to 57 s.", "Our DFT code, HSE06 single point with band energies (80 atoms, 8 k-points, bands at 2 k-points): 3.5 min on 32 vCPUs (AMD EPYC).", "Our DFT code, r²SCAN DFPT Γ-point phonons, permittivity and Born charges with their ground state (80 atoms, 16 k-points, further k-points of its own for the field's response): 4.7 min on 16 vCPUs (AMD EPYC).", "pydefect, finite-size charge corrections, 21 runs: 2 to 11 s each on 4 vCPUs, summing to 87 s.", "Its runs, timed or not, include those on the perfect crystal, and any on an element, but not those behind its hull of competing phases."]}}